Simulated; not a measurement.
{"formula": "Y3CuGa2Al3", "space_group": "P-62m", "property": "electric field gradients and quadrupole couplings", "method": {"name": "r²SCAN", "program": "dft", "known_error": "In our tests on 74 crystals, 83 quadrupole couplings of various elements lay typically 10% from the measured ones, and within 25% four times in five, though small ones can be far off."}, "notes": ["The gradients are for atoms at rest. Vzz is the tensor's principal value of largest size. A coupling is the size of eQVzz/h, for the isotope's tabulated quadrupole moment Q (Stone, IAEA, INDC(NDS)-0833, 2021)."], "caution": "Some of these results are doubtful; see the notes after them.", "structure": {"cell": {"a": 6.952, "c": 4.249}, "sites": [["Y", "3f", 0.4105, 0, 0], ["Cu", "1a", 0, 0, 0], ["Ga", "2d", "1/3", "2/3", 0.5], ["Al", "3g", 0.7658, 0, 0.5]], "relaxed_in": "r²SCAN", "starting_structure": "a guess, made by putting other elements into another crystal's structure, and relaxing or resizing it with learned potentials"}, "values": {"sites": {"Y": {"Vzz_1e21_V_per_m2": -4.57, "asymmetry": 0.4}, "Cu": {"Vzz_1e21_V_per_m2": 0.16, "asymmetry": 0.0, "Vzz_axis": "along c", "isotope": "63Cu", "quadrupole_coupling_size_MHz": 0.868, "highest_NQR_line_MHz": 0.434}, "Ga": {"Vzz_1e21_V_per_m2": -8.15, "asymmetry": 0.0, "isotope": "69Ga", "quadrupole_coupling_size_MHz": 33.7, "highest_NQR_line_MHz": 16.9}, "Al": {"Vzz_1e21_V_per_m2": 0.8, "asymmetry": 0.64, "isotope": "27Al", "quadrupole_coupling_size_MHz": 2.82, "highest_NQR_line_MHz": 0.793}}}, "ground_state": {"method": "r²SCAN", "program": "dft", "energy_above_hull_meV_per_atom": 0, "magnetic_order": "none"}, "notes_on_the_results": {"notes": ["By Löwdin's projections, Cu's d orbitals hold 9.67 electrons, and dxy + dx²−y² − (dxz + dyz)/2 − dz² is +0.03, with z along the axis of Vzz. These counts move charge from anions to cations, so they compare only between sites with like neighbours, and to about 0.03 electron. A positive imbalance makes Vzz more positive, but uneven p orbitals, which aren't counted, often outweigh it.", "At Y, Ga and Al, a coarser mesh of k-points may change the gradient by up to a quarter, or by 0.04 × 10²¹ V/m² where it is small."]}, "run_times": {"this_property": ["r²SCAN single point with electric field gradients (9 atoms, 2,736 k-points): 19 s on 16 vCPUs (AMD EPYC).", "r²SCAN single point with electric field gradients (9 atoms, 1,215 k-points): 29 s on 4 vCPUs (AMD EPYC).", "r²SCAN single point (9 atoms, 588 k-points): 27 s on 4 vCPUs (AMD EPYC).", "Together these used 8.8 vCPU-minutes."]}}